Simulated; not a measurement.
{"formula": "PbHgF4", "space_group": "I4/mcm", "property": "relaxed structure and formation energy", "method": {"name": "r²SCAN", "program": "dft", "known_error": "On oxides and halides in our tests, it missed measured formation enthalpies by 0.07 eV per atom and volumes by 1% on average. Its competing phases and elements may have used any of our builds. Put on one zero, their energies agreed within 0.13 meV per atom in nine of ten, but about one magnetic run in fifty ended in another state."}, "notes": ["A learned potential took the relaxation's first steps, and DFT finished it. No distortion of lower symmetry was looked for, except any that an order of spins or orbitals brings, so the crystal may be unstable against one.", "The values with spin–orbit coupling rest on a further run, with no atom moved. All the others leave it out. In our tests on four compounds of Pb, formation energies lay 0.12 eV per atom below measured enthalpies on average without the coupling, and 0.03 below with it.", "The hull is built from a list of measured and predicted phases of these elements, in the same method. Most of those were relaxed by a learned potential and then loosely by DFT, which in a few left the potential's cell as it was.", "Without spin–orbit coupling, which lowers free atoms of Tl, Pb, Bi and Po, the cohesive energy is too high.", "The formation energy is relative to fcc Pb, solid Hg and F₂ molecules.", "Without spin–orbit coupling, the gap in r²SCAN of a halide of Tl or Pb is typically about 10% too narrow."], "values": {"formation_energy_eV_per_atom": -2.089, "energy_above_hull_meV_per_atom": 2, "cohesive_energy_eV_per_atom": 3.22, "band_gap_eV": 2.39, "gap_is_direct": false, "least_direct_gap_eV": 2.43, "density_g_per_cm3": 8.44, "volume_Å3_per_atom": 15.86, "magnetic_order": "none", "formation_energy_with_spin_orbit_eV_per_atom": -2.014, "band_gap_with_spin_orbit_eV": 2.33, "least_direct_gap_with_spin_orbit_eV": 2.36, "dimensions_of_bonding": 3, "is_polar": false, "nearest_neighbours_Å": {"Hg–F": 2.3, "Pb–F": 2.53}, "neighbours": {"Pb": "8 F at 2.53 Å [PbF₈ cube]", "Hg": "8 F (4 at 2.30 and 4 at 2.62 Å)", "F": "2 Hg at 2.30 and 2.62 Å and 2 Pb at 2.53 Å"}, "lowest_mixture_of_other_formulas": [{"formula": "Pb2HgF6", "space_group": "P-3", "share_of_atoms": 0.643, "formation_energy_eV_per_atom": -2.248, "structure_is_from": "our own calculations"}, {"formula": "PbHg4F10", "space_group": "I4/m", "share_of_atoms": 0.357, "formation_energy_eV_per_atom": -1.808, "structure_is_by_analogy": true}], "energy_above_that_mixture_meV_per_atom": 2}, "structure": {"cell": {"a": 5.745, "c": 11.531}, "sites": [["Pb", "4a", 0, 0, 0.25], ["Hg", "4d", 0, 0.5, 0], ["F", "16l", 0.2264, 0.7264, 0.1202]], "relaxed_in": "r²SCAN", "before_relaxation": {"source": "a calculated one, made by putting other elements into a structure from the Materials Project or the Crystallography Open Database and relaxing it with the learned potential PET-OMat", "space_group": "I4/mcm", "cell": {"a": 5.902, "c": 11.654}, "sites": [["Pb", "4a", 0, 0, 0.25], ["Hg", "4d", 0, 0.5, 0], ["F", "16l", 0.2141, 0.7141, 0.1243]]}}, "notes_on_the_results": {"notes": ["Through its 8 F, Pb shares edges with 4 Pb and 8 Hg. Through its 8 F, Hg shares edges with 8 Pb and 4 Hg.", "Another structure of this formula, one from Alexandria in space group Fddd, is level with the crystal, and has nearly the same volume.", "No moments survive from a start with parallel spins.", "The band gap is indirect, from the zone-boundary point k = (0.5, 0.5, 0) to the zone-boundary point k = (0, 0, 1). The least direct gap lies at the zone-boundary point k = (0, 0, 1). Here k is in the reciprocal axes of the conventional cell."]}, "run_times": {"relaxation_and_ground_state": ["r²SCAN single point, 2 runs (12 atoms): 6 s (32 k-points) and 13 s (75 k-points, spin-polarised) on 4 vCPUs (Intel Xeon).", "r²SCAN relaxation (12 atoms, 75 k-points, 7 steps): 18 s on 4 vCPUs (Intel Xeon).", "r²SCAN relaxation (12 atoms, 200 k-points, 2 steps): 4 s on 16 vCPUs (Intel Xeon).", "r²SCAN single point with band energies, 2 runs (12 atoms, 75 k-points): 7 s (bands at 14 k-points) and 17 s (bands at 50 k-points) on 4 vCPUs (Intel Xeon).", "r²SCAN+SOC single point with band energies (12 atoms, 32 k-points, bands at 8 k-points): 20 s on 4 vCPUs (Intel Xeon).", "Together these used 6.5 vCPU-minutes."]}}